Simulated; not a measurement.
{"formula": "Ba2Mg2P3", "space_group": "C2/m", "property": "lattice thermal conductivity", "of": {"temperature_K": 300}, "method": {"name": "the phonons' Boltzmann equation with three-phonon, four-phonon and isotope scattering, and wave-like tunnelling between branches, on forces from r²SCAN+rVV10", "program": "The DFT code, phono3py 4.13 and FourPhonon 1.3, with our own scripts for the force constants", "known_error": "In our test of r²SCAN near 300 K on 44 crystals that are bonded in three dimensions, it lay typically 13% above single crystals' measured values and 50% above polycrystals', and one in ten was off by a factor of 2."}, "notes": ["The crystal is taken as perfectly ordered, and any mixing of its elements on one kind of site, as in a solid solution, would usually lower the conductivity, and greatly if their masses differ widely.", "The conductivity is a mean over directions, for the perfect lattice as it is at 0 K, whether or not that survives to this temperature.", "The force constants were fitted to the forces in 100 randomly displaced supercells, with Born charges found by perturbation theory with r²SCAN.", "The strongest bonds set the cubic forces' share, which says little of a loosely held atom.", "The carriers' medians are weighted by the heat that each mode carries, and that of the free path needn't be the product of the other two. These medians follow whichever modes still carry the heat, so more scattering can raise them.", "Branches are counted from the lowest at each wavevector.", "The phonons' mesh has 450 wavevectors, and a listed mode's share of the heat is that of all its equivalent wavevectors together. The modes nearest Γ also stand for the longer waves that the mesh misses, so their shares, and those of the lowest frequencies, depend on the mesh.", "Tunnelling between branches is in the conductivity, and is left out of the shares of the heat and of the medians.", "An element's sites are numbered in the order in which the structure lists them.", "Wavevectors q are in the reciprocal axes of the conventional cell."], "caution": "The crystal's structure or ground state is in some doubt; see the notes after the results.", "values": {"conductivity_W_per_m_K": 3.1, "conductivity_by_axis_W_per_m_K": {"a": 2.7, "b": 4.2, "c": 2.5}, "principal_conductivities_W_per_m_K": [2.4, 2.7, 4.2], "isotopically_pure_conductivity_W_per_m_K": 3.1, "conductivity_in_100_nm_grains_W_per_m_K": 1.9, "conductivity_by_axis_within_one_100_nm_grain_W_per_m_K": {"a": 1.6, "b": 2.9, "c": 1.5}, "frequency_below_which_heat_is_carried_in_100_nm_grains_cm-1": {"50%": 53, "90%": 195}, "percent_of_heat_by_the_lowest_three_branches_in_100_nm_grains": 61, "lattice_thermal_diffusivity_mm2_per_s": 2.1, "isochoric_heat_capacity_MJ_per_m3_K": 1.45, "heat_carriers": {"median_free_path_nm": 58, "median_speed_km_per_s": 2.6, "median_lifetime_ps": 22, "percent_of_heat_capacity_that_carries_half_the_heat": 0.58}, "frequency_below_which_heat_is_carried_cm-1": {"50%": 42, "90%": 159}, "percent_of_heat_by_frequency_cm-1": {"0 to 25": 13, "25 to 50": 51, "50 to 75": 17, "75 to 100": 4, "100 to 125": 2, "125 to 150": 2, "150 to 175": 3, "175 to 200": 3, "200 to 225": 1, "over 225": 4}, "percent_of_heat_by_branch": {"1": 24, "2": 23, "3": 28, "4": 3, "5": 3, "6": 1, "7 to 42": 19}, "modes_that_carry_the_most_heat": [{"branch": 3, "at": "q = (0, 1/15, 0)", "equivalent_wavevectors": 2, "frequency_cm-1": 25, "speed_km_per_s": 4.9, "lifetime_ps": 89, "percent_of_heat": 5.2}, {"branch": 3, "at": "q = (0, 0, 1/5)", "equivalent_wavevectors": 2, "frequency_cm-1": 32, "speed_km_per_s": 4.6, "lifetime_ps": 49, "percent_of_heat": 3.6}, {"branch": 3, "at": "q = (1/3, 0, 0)", "equivalent_wavevectors": 2, "frequency_cm-1": 41, "speed_km_per_s": 4.7, "lifetime_ps": 39, "percent_of_heat": 2.9}, {"branch": 1, "at": "q = (0, 1/15, 1/5)", "equivalent_wavevectors": 4, "frequency_cm-1": 23, "speed_km_per_s": 2.6, "lifetime_ps": 74, "percent_of_heat": 2.8}, {"branch": 3, "at": "q = (1/3, 1/15, −1/5)", "equivalent_wavevectors": 4, "frequency_cm-1": 43, "speed_km_per_s": 4.6, "lifetime_ps": 24, "percent_of_heat": 2.8}, {"branch": 3, "at": "q = (1/3, 0, −1/5)", "equivalent_wavevectors": 2, "frequency_cm-1": 37, "speed_km_per_s": 5.0, "lifetime_ps": 29, "percent_of_heat": 2.6}, {"branch": 3, "at": "q = (0, 1/15, 1/5)", "equivalent_wavevectors": 4, "frequency_cm-1": 41, "speed_km_per_s": 4.5, "lifetime_ps": 23, "percent_of_heat": 2.5}, {"branch": 3, "at": "q = (1/3, 1/15, 0)", "equivalent_wavevectors": 4, "frequency_cm-1": 46, "speed_km_per_s": 4.0, "lifetime_ps": 26, "percent_of_heat": 2.4}], "heat_capacity_weighted_anharmonic_linewidth_percent_of_frequency": 1.9, "cubic_forces_at_classical_thermal_displacements_percent_of_harmonic": 19, "four_phonon_percent_of_heat_carrying_phonons_scattering": 6, "tunnelling_percent_of_conductivity": 5}, "structure": {"cell": {"a": 16.859, "b": 4.404, "c": 12.361, "beta": 126.41}, "sites": [["Ba", "4i", 0.1146, 0, 0.4621], ["Ba", "4i", 0.2272, 0, 0.8285], ["Mg", "4i", 0.0859, 0, 0.1501], ["Mg", "4i", 0.4644, 0, 0.1821], ["P", "4i", 0.1073, 0, 0.9564], ["P", "4i", 0.3529, 0, 0.7095], ["P", "4i", 0.4385, 0, 0.3881]], "relaxed_in": "r²SCAN+rVV10", "starting_structure": "a calculated one from the Alexandria database"}, "ground_state": {"method": "r²SCAN+rVV10", "program": "dft", "energy_above_hull_meV_per_atom": 11, "magnetic_order": "none"}, "notes_on_the_results": {"notes": ["The direction of the lowest principal value lies 6° from the normal to a and b.", "The conductivity would be 7% higher without four-phonon scattering, and 2% lower in the relaxation-time approximation.", "Our own correction for the longest sound waves, which phono3py's mesh samples poorly, gives 16% of the conductivity.", "The grains' walls are taken to scatter every phonon. The conductivity in grains includes 0.16 W/(m K) of tunnelling, which was calculated again with the walls' scattering added to the modes' widths. The values by axis within one grain include tunnelling.", "Tunnelling isn't calculated again for the mean values without four-phonon scattering and with one isotope of each element, but is held at 0.16 W/(m K).", "By the fitted force constants, the lowest optical mode at Γ is 60 cm⁻¹, moving the atoms mostly along b, with 96% of its kinetic energy on Ba (53% on Ba2 and 43% on Ba1); and the lowest mode of the waves that double the cell, at q = (0, 0, 1/2), is 41 cm⁻¹, moving the atoms mostly along b, with 78% of its kinetic energy on Ba (70% on Ba2) and 12% on P. A mode can be low because its atoms are heavy, so these shares needn't show which atom is held most loosely.", "A separate calculation of its harmonic spectrum, by frozen waves, found no imaginary mode at its own wavevectors.", "The remaining notes are on the crystal's structure and ground state.", "At its size, the gap in r²SCAN+rVV10 is typically 20 to 40% too narrow, by our tests, and can be under half the real one."]}, "run_times": {"this_property": ["Drawing of randomly displaced supercells: 1 s on 4 vCPUs (AMD EPYC).", "r²SCAN+rVV10 single point, 104 runs: from 7 s (42 atoms, 8 k-points) to 50 s (70 atoms, 18 k-points) on 16 vCPUs (AMD EPYC), summing to 25 min.", "r²SCAN DFPT permittivity and Born charges with their ground state (14 atoms, 120 k-points, 540-point k-mesh for the density and further k-points of its own for the field's response): 2.5 min on 16 vCPUs (AMD EPYC).", "phono3py and FourPhonon, phonon Boltzmann transport with three-phonon scattering and randomly sampled four-phonon processes, after a fit of force constants to given forces (14 atoms, 450 three-phonon q-points): 4.4 min on 16 vCPUs (AMD EPYC).", "Together these used 8.5 vCPU-hours."]}}